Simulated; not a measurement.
{"formula": "LiSc2NbN4", "space_group": "Fmm2", "property": "effective masses", "method": {"name": "r²SCAN without spin–orbit coupling or phonons, as the bare bands' conductivity masses, averaged over each edge's carriers at 300 K", "program": "The DFT code and BoltzTraP2 26.3.1", "known_error": "In our tests against HSE06 with spin–orbit coupling, r²SCAN's mean masses were 8% off for the electrons of 12 semiconductors and 13% off for the holes of nine, which were mostly too light."}, "notes": ["A carrier's mass is the harmonic mean over directions.", "The distance to the next band is the least at one k-point, among the states within 0.1 eV of the edge.", "Coordinates of k are in the reciprocal axes of the conventional cell."], "structure": {"cell": {"a": 6.215, "b": 9.044, "c": 6.221}, "sites": [["Li", "4a", 0, 0, 0], ["Sc", "8b", 0.25, 0.25, 0.2488], ["Nb", "4a", 0, 0, 0.4674], ["N", "8c", 0, 0.2284, 0.5023], ["N", "8d", 0.2411, 0, 0.263]], "relaxed_in": "r²SCAN", "starting_structure": "a calculated one from the Alexandria database"}, "values": {"electron_mass_mₑ": 0.59, "electron_masses_by_direction_mₑ": {"along a": 0.4, "along c": 0.42, "along b": 6.4}, "electron_density_of_states_mass_mₑ": 1.0, "effective_density_of_conduction_states_at_300_K_per_cm3": 2.6e+19, "conduction_bottom_at": "Γ", "distance_to_the_next_conduction_band_eV": 1.01, "hole_mass_mₑ": 0.97, "hole_masses_by_direction_mₑ": {"along a": 0.64, "along c": 0.67, "along b": 22}, "hole_density_of_states_mass_mₑ": 1.8, "effective_density_of_valence_states_at_300_K_per_cm3": 6.3e+19, "valence_top_at": "zone-boundary point k = (1, 0, 0)", "distance_to_the_next_valence_band_eV": 1.41}, "ground_state": {"method": "r²SCAN", "program": "dft", "energy_above_hull_meV_per_atom": 2, "magnetic_order": "none"}, "notes_on_the_results": {"notes": ["The remaining notes are on the crystal's structure and ground state.", "At its size, the gap in r²SCAN is typically 20 to 40% too narrow, by our tests, and can be under half the real one."]}, "run_times": {"this_property": ["r²SCAN single point with band energies, 3 runs (8 atoms, 245 k-points): from 14 s (bands at 110 k-points) to 41 s (bands at 248 k-points) on 4 vCPUs (Intel Xeon), summing to 84 s.", "r²SCAN single point with band energies, 2 runs (8 atoms, 245 k-points, bands at 320 k-points): 11 to 16 s each on 16 vCPUs (Intel Xeon).", "BoltzTraP2, band interpolation and Boltzmann transport (8 atoms, 3 bands, 598 irreducible k-points): 8 s on 4 vCPUs (AMD EPYC).", "Together these used 13 vCPU-minutes."]}}